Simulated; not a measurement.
{"formula": "MgTi4(PO4)6", "space_group": "R-3", "property": "Seebeck coefficient against doping and temperature", "of": {"carriers": "electrons"}, "method": {"name": "Boltzmann equation at a constant relaxation time, on r²SCAN's bands with spin–orbit coupling", "program": "The DFT code and BoltzTraP2 26.3.1", "known_error": "In our only tests with gaps over 1 eV in r²SCAN, on three oxides and TiCoSb, whose gaps reach 2.2 eV, it fell short of all 14 measured coefficients, typically by a third."}, "notes": ["BoltzTraP2 interpolated the bands from 47 k-points that symmetry leaves distinct, and misses further points near the edges by about 1 meV.", "Each mass is that of one parabolic band with as many electrons and the same conductivity or Seebeck coefficient.", "The values without an axis are for grains of all orientations side by side.", "While one sign of carrier conducts, the coefficient depends on how the relaxation time changes with energy, and not on its length. The second set of values has scattering in proportion to the density of states, which in doped crystals missed measurements by more, nearly always falling short, and sometimes had the wrong sign.", "Doping only moves the Fermi level in the static crystal's bands, which is crude at 10²¹ per cm³. Phonon drag and polarons are left out, and whether the crystal can be so doped or so heated isn't calculated.", "The remaining notes are on the crystal's structure and ground state.", "In a wide-gap oxide of Ti, V, Nb, Ta, Mo or W, the gap in r²SCAN is typically 0 to 15% below the measured edge of absorption, by our tests."], "caution": "Some of these results are doubtful; see the notes after them.", "structure": {"cell": {"a": 8.577, "c": 20.561}, "sites": [["Mg", "3a", 0, 0, 0], ["Ti", "6c", 0, 0, 0.146], ["Ti", "6c", 0, 0, 0.3687], ["P", "18f", 0.008, 0.2925, 0.7461], ["O", "18f", 0.0124, 0.1922, 0.8081], ["O", "18f", 0.0091, 0.1904, 0.6865], ["O", "18f", 0.0218, 0.1964, 0.4191], ["O", "18f", 0.0276, 0.8433, 0.9241]], "relaxed_in": "r²SCAN", "starting_structure": "a calculated one from the Materials Project"}, "values": {"net_doping_per_cm3": [1e+18, 1e+19, 1e+20, 1e+21], "seebeck_coefficient_microvolt_per_K": {"300 K": [-763, -565, -366, -167], "600 K": [-814, -615, -417, -218], "900 K": [-845, -647, -448, -250]}, "seebeck_coefficient_with_scattering_by_density_of_states_microvolt_per_K": {"300 K": [-761, -563, -365, -175], "600 K": [-822, -624, -426, -228], "900 K": [-849, -651, -452, -253]}, "seebeck_coefficient_by_axis_microvolt_per_K": {"a": {"300 K": [-769, -570, -372, -174], "600 K": [-815, -617, -418, -219], "900 K": [-842, -643, -445, -245]}, "c": {"300 K": [-747, -549, -350, -148], "600 K": [-808, -609, -411, -214], "900 K": [-856, -658, -460, -264]}}, "conductivity_over_relaxation_time_1e18_per_ohm_m_s": {"300 K": [0.00098, 0.0098, 0.097, 0.84], "600 K": [0.00062, 0.0062, 0.061, 0.57], "900 K": [0.00047, 0.0047, 0.046, 0.44]}, "conductivity_over_relaxation_time_by_axis_1e18_per_ohm_m_s": {"a": {"300 K": [0.0011, 0.011, 0.11, 0.94], "600 K": [0.00071, 0.0071, 0.07, 0.66], "900 K": [0.00053, 0.0053, 0.053, 0.5]}, "c": {"300 K": [0.00077, 0.0077, 0.076, 0.63], "600 K": [0.00043, 0.0043, 0.043, 0.39], "900 K": [0.00033, 0.0033, 0.033, 0.31]}}, "fermi_level_above_the_conduction_band_bottom_eV": {"300 K": [-0.19, -0.13, -0.07, -0.01], "600 K": [-0.42, -0.3, -0.18, -0.06], "900 K": [-0.66, -0.48, -0.3, -0.12]}, "conductivity_mass_in_electron_masses": {"300 K": [29, 29, 29, 34], "600 K": [46, 46, 46, 50], "900 K": [60, 60, 61, 64]}, "seebeck_mass_in_electron_masses": {"300 K": [8.1, 8.1, 8.0, 7.2], "600 K": [6.0, 6.0, 5.9, 5.6], "900 K": [5.1, 5.1, 5.1, 4.9]}, "highest_power_factor_over_relaxation_time_1e10_W_per_m_K2_s": {"300 K": 2.4, "600 K": 2.7, "900 K": 2.7}, "doping_at_that_power_factor_per_cm3": {"300 K": 7e+20, "600 K": 1e+21, "900 K": 1e+21}, "seebeck_coefficient_at_that_power_factor_microvolt_per_K": {"300 K": -197, "600 K": -218, "900 K": -250}, "gap_of_these_bands_eV": 3.02}, "ground_state": {"method": "r²SCAN", "program": "dft", "energy_above_hull_meV_per_atom": 0, "magnetic_order": "none"}, "notes_on_the_results": {"notes": ["The electrons are so heavy that they may hop rather than move in bands, which the calculation assumes.", "The bands have a gap of 3.02 eV, against a gap of 3.02 eV without spin–orbit coupling.", "Within 0.3 eV of their bottom, the conduction bands have minima at Γ (one valley), at the zone-boundary point k = (0.5, 0, 0.5) (one valley, 0.06 eV higher), at the zone-boundary point k = (0, 0.5, 1) (one valley, 0.17 eV higher), at Γ (one valley, 0.20 eV higher) and further off at other points. Here k is in the reciprocal axes of the conventional cell. Valleys with a barrier of under 15 meV between them count as one.", "The highest power factor is sought among the dopings of 10¹⁷ to 10²¹ per cm³ that give the coefficient the carriers' own sign, and leave the Fermi level within 0.5 eV of the gap. At 600 and 900 K it is still rising at one of those limits."]}, "run_times": {"this_property": ["r²SCAN+SOC single point with band energies, 2 runs (35 atoms, 3×3×3 k-mesh): 55 s (bands at 18 k-points) and 91 s (bands at 53 k-points) on 16 vCPUs (Intel Xeon).", "BoltzTraP2, band interpolation and Boltzmann transport (35 atoms, 25 bands, 47 irreducible k-points): 6 s on 4 vCPUs (AMD EPYC).", "BoltzTraP2, band interpolation and search for valleys (35 atoms, 25 bands, 47 irreducible k-points): 2 s on 4 vCPUs (AMD EPYC).", "Together these used 39 vCPU-minutes."]}}